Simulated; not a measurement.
{"material": "amorphous SiO₂/largely crystalline HfO₂ with an oxide layer of 75% Lu and 25% Gd", "family": "dipole layers between amorphous silica and largely crystalline hafnia", "design": {"dopant": "Lu", "codopant": "Gd", "share": 25}, "added_cations_1e14_per_cm2": {"Gd": 1.81, "Lu": 5.44}, "method": "Learned potentials made this structure. NEP89 quenched the two films, and PET-MAD relaxed them, and then, with every mass set to 25 u, melted the middle of the stack at 5000 K, held it at 3200 K for 4.5 ps, cooled it to 1400 K in 9 ps and then to 100 K, and relaxed it. r²SCAN in VASP at 420 eV (PAW, Γ point, dipole correction) then relaxed it for up to 12 steps, towards 0.12 eV/Å. Atoms tagged 0 stayed where the potentials put them, and those tagged 2 moved as one body. A threshold shift is the vacuum step of a blank, which is the same stack with a layer of HfO₂, less this stack's. The learned potential is poor for open 4f shells, so it melted Y in place of Gd, and only the DFT relaxation tells the two apart. There Gd is trivalent, with its 4f electrons held in the core, so their levels are left out of the gap. Our DFT code has no PAW file of Eu, Gd or Yb with 4f in the core, so VASP calculated these cells. The undoped ones are our DFT code's.", "check_against_measurements": "This method missed its check: for six elements, differences between mean shifts were 0.32 V off, where 0.25 was allowed and predicting no change gives 0.44. That supports a large change's direction, and not its size. The other quantities are unchecked. Measured with Gd alone, in other stacks: about −0.35 V from a cap of unknown dose, though +0.11 V without the gate's silicon overlayer (Caraveo-Frescas et al., Applied Physics Letters, 2012). No measured shift was compared for Lu.", "limits": "There is no silicon channel, gate metal or fixed charge, and the layer was put at the interface by hand. The potentials have no explicit long-range electrostatics. PET-MAD's energies favour large dipoles more than r²SCAN's do, so it probably exaggerates differences between layers. The slab's free faces can set its gap. The melt's height is fixed by an assumed volume for each oxide, which the added thickness mostly repeats.", "note": "This is one small glass. Its step scatters from glass to glass by 0.6 to 1.2 V, depending on the layer, so only the mean of many is a prediction. A state's shares are of its weight inside VASP's PAW spheres, and another division would give other shares.", "zero_of_the_shifts": "The blank only adds HfO₂ to HfO₂, which should shift nothing, yet its vacuum step lies 0.26 ± 0.05 V from that of the stack with no layer, for an unknown cause. So the zero of these shifts is unsure by about that much, and those from the blank were mostly more negative than the measured ones.", "threshold_shift_of_all_cells_V": {"mean": -0.373, "standard_error": 0.072, "cells": 128, "mean_from_the_stack_with_no_layer": -0.108}, "r2SCAN": {"vacuum_step_hafnia_less_silica_eV": -1.792, "slab_gap_eV": 4.304, "highest_filled_state_shares": {"O": 0.98, "Si": 0.0, "Hf": 0.01, "Lu": 0.01, "Gd": 0.0}, "lowest_empty_state_shares": {"O": 0.15, "Si": 0.0, "Hf": 0.85, "Lu": 0.0, "Gd": 0.0}, "threshold_shift_V": -0.153, "largest_force_left_eV_per_angstrom": 1.26, "dopants": {"Gd": {"effective_coordination_number": 6.29, "oxygen_bond_angstrom": 2.343, "share_of_its_oxygens_on_Si": 0.54, "share_of_its_oxygens_on_Hf": 0.54}, "Lu": {"effective_coordination_number": 5.1, "oxygen_bond_angstrom": 2.178, "share_of_its_oxygens_on_Si": 0.89, "share_of_its_oxygens_on_Hf": 0.22}}, "Si_O_Si_bridges": 36, "oxygens_on_one_Si": 24, "O_O_bonds": 0}, "structure_from_the_learned_potentials": {"cell_angstrom": [10.5, 10.5, 29.0], "elements": "O O O O O Si Si O Si Si Si Si O O O O O O Si O O O Si O Si Si O Si Si O O O O O O Si O O O O Si O O O O Si Si Si O O O Si Si Si O O O O O O O Si O O O Si O O Si Si O O Hf Hf O Hf Hf O Hf O O O O O Hf O O O O Hf O O Hf Hf Hf Hf Hf O Hf O O Hf Hf O O O O O O O O Hf O O Hf O Hf O O O O O Hf O O Hf O O O O O Hf O O O O Hf O Hf O O O Hf O O O Lu O O Lu O O Gd Lu O Lu O Lu O O Lu Gd O O", "tags": "11100010101011010011110001001100010111001110101101010011110111000111000021212112221112111112212111112221211122222222222121111112212221112112122211111111111111111111", "positions_angstrom": [[7.398, 0.803, 9.88], [1.367, 7.811, 10.075], [7.709, 5.62, 13.853], [3.056, 2.138, 5.412], [9.836, 2.84, 7.704], [6.588, 8.017, 8.661], [8.631, 6.362, 14.985], [6.633, 6.939, 7.457], [2.849, 8.231, 9.488], [5.746, 5.693, 6.969], [7.691, 9.007, 16.184], [9.728, 3.36, 6.15], [9.235, 9.679, 10.648], [2.039, 7.97, 13.991], [7.892, 8.933, 8.506], [1.591, 1.595, 12.328], [4.562, 0.267, 6.579], [6.863, 2.815, 7.644], [5.145, 7.474, 11.361], [3.752, 3.574, 11.781], [7.432, 2.944, 11.619], [6.279, 7.409, 10.167], [1.737, 2.535, 6.245], [1.404, 1.349, 7.321], [3.181, 6.99, 6.824], [0.878, 6.173, 10.123], [0.522, 5.616, 8.654], [4.098, 9.515, 7.446], [9.188, 10.278, 12.183], [1.827, 10.194, 15.172], [2.936, 9.624, 8.597], [5.341, 8.984, 8.335], [10.031, 4.957, 6.275], [8.014, 3.857, 17.988], [1.696, 6.51, 6.423], [0.427, 2.074, 11.317], [3.858, 8.263, 10.758], [2.275, 5.511, 10.637], [3.284, 7.019, 8.459], [5.412, 4.876, 8.33], [2.876, 9.322, 14.252], [0.615, 1.551, 9.801], [2.568, 7.487, 16.761], [1.871, 3.975, 7.014], [4.568, 6.029, 11.965], [6.883, 3.196, 6.05], [2.693, 4.478, 14.61], [3.216, 5.032, 11.844], [3.531, 8.483, 6.323], [2.302, 5.254, 13.222], [0.426, 2.668, 5.29], [4.079, 7.98, 16.566], [5.512, 3.273, 8.445], [0.095, 1.511, 8.277], [10.221, 6.217, 11.244], [5.732, 8.014, 12.779], [4.212, 8.727, 15.107], [0.589, 9.357, 17.91], [6.562, 4.777, 5.92], [5.573, 0.969, 11.825], [7.817, 10.144, 12.948], [8.473, 10.23, 9.312], [9.449, 0.382, 8.179], [4.343, 6.039, 6.244], [8.344, 2.953, 5.442], [6.554, 1.835, 10.868], [5.539, 2.668, 9.898], [3.574, 10.055, 13.039], [0.892, 5.282, 7.115], [4.426, 1.811, 6.202], [4.299, 2.592, 7.626], [5.72, 2.302, 5.354], [7.557, 1.858, 23.28], [4.106, 8.309, 19.656], [2.304, 0.715, 23.7], [0.719, 2.93, 19.64], [4.056, 1.865, 23.28], [5.801, 9.587, 19.945], [4.803, 2.778, 15.812], [2.301, 5.969, 23.708], [0.554, 3.118, 21.701], [9.304, 8.408, 23.649], [2.518, 2.845, 14.629], [9.531, 3.282, 14.233], [4.032, 2.833, 19.408], [5.809, 0.715, 23.703], [7.453, 6.399, 18.249], [1.955, 5.08, 15.889], [4.501, 9.056, 17.74], [9.31, 5.458, 18.465], [0.498, 4.133, 18.042], [0.552, 5.644, 21.893], [4.052, 7.119, 23.278], [8.618, 3.262, 16.043], [9.305, 9.776, 22.171], [5.864, 0.264, 18.167], [7.664, 2.697, 19.564], [4.539, 1.602, 17.457], [7.573, 8.004, 19.617], [6.692, 3.175, 15.675], [9.302, 5.967, 23.711], [0.553, 1.861, 23.281], [5.806, 9.78, 22.175], [5.745, 1.706, 19.705], [5.804, 5.971, 23.707], [9.906, 1.747, 16.342], [2.324, 1.803, 19.381], [2.344, 4.353, 19.945], [7.557, 0.393, 21.883], [5.804, 3.157, 23.655], [9.305, 3.153, 23.663], [2.303, 9.782, 22.171], [2.301, 8.41, 23.644], [0.553, 8.37, 21.691], [7.555, 7.116, 23.28], [0.553, 0.397, 21.885], [9.304, 4.526, 22.188], [7.564, 3.116, 21.702], [5.8, 8.411, 23.65], [4.09, 4.175, 17.764], [4.055, 8.371, 21.691], [6.543, 10.03, 15.752], [2.17, 5.435, 17.832], [2.295, 9.083, 20.049], [9.645, 1.359, 12.112], [5.548, 5.671, 18.49], [0.577, 6.686, 18.187], [7.559, 8.365, 21.693], [4.053, 5.643, 21.895], [9.235, 9.39, 16.007], [4.058, 0.397, 21.887], [5.804, 4.531, 22.185], [2.306, 3.156, 23.655], [9.29, 6.972, 19.87], [9.294, 4.277, 20.113], [5.822, 4.262, 19.909], [0.552, 7.118, 23.277], [9.533, 1.787, 19.549], [0.427, 8.29, 19.553], [9.303, 0.71, 23.701], [7.51, 1.314, 17.962], [7.556, 5.643, 21.894], [2.301, 4.529, 22.184], [4.056, 3.118, 21.698], [9.028, 5.359, 16.209], [4.352, 4.631, 14.752], [0.473, 7.645, 12.675], [5.13, 6.726, 16.5], [5.777, 7.061, 19.946], [5.671, 6.374, 14.293], [7.487, 9.096, 17.853], [9.269, 9.487, 19.97], [9.45, 0.26, 17.926], [0.727, 8.391, 15.979], [10.397, 9.587, 13.002], [3.69, 1.723, 12.652], [4.876, 1.459, 14.436], [8.882, 4.123, 12.397], [7.505, 7.517, 15.457], [9.989, 7.054, 14.478], [5.861, 10.144, 13.611], [0.556, 1.528, 14.396], [3.646, 6.525, 18.863], [0.091, 3.618, 11.348]]}, "structure_after_r2SCAN": {"cell_angstrom": [10.5, 10.5, 29.0], "elements": "O O O O O Si Si O Si Si Si Si O O O O O O Si O O O Si O Si Si O Si Si O O O O O O Si O O O O Si O O O O Si Si Si O O O Si Si Si O O O O O O O Si O O O Si O O Si Si O O Hf Hf O Hf Hf O Hf O O O O O Hf O O O O Hf O O Hf Hf Hf Hf Hf O Hf O O Hf Hf O O O O O O O O Hf O O Hf O Hf O O O O O Hf O O Hf O O O O O Hf O O O O Hf O Hf O O O Hf O O O Lu O O Lu O O Gd Lu O Lu O Lu O O Lu Gd O O", "tags": "11100010101011010011110001001100010111001110101101010011110111000111000021212112221112111112212111112221211122222222222121111112212221112112122211111111111111111111", "positions_angstrom": [[7.459, 0.817, 9.853], [1.398, 7.814, 10.079], [7.936, 5.626, 13.775], [3.056, 2.138, 5.412], [9.836, 2.84, 7.704], [6.588, 8.017, 8.661], [8.927, 6.447, 14.809], [6.633, 6.939, 7.457], [2.886, 8.239, 9.487], [5.746, 5.693, 6.969], [8.077, 9.088, 15.99], [9.728, 3.36, 6.15], [9.312, 9.692, 10.617], [2.368, 7.999, 13.794], [7.892, 8.933, 8.506], [1.839, 1.726, 12.176], [4.562, 0.267, 6.579], [6.863, 2.815, 7.644], [5.213, 7.517, 11.34], [3.872, 3.606, 11.638], [7.678, 3.161, 11.301], [6.328, 7.408, 10.153], [1.737, 2.535, 6.245], [1.404, 1.349, 7.321], [3.181, 6.99, 6.824], [0.952, 6.145, 10.103], [0.522, 5.616, 8.654], [4.098, 9.515, 7.446], [9.394, 10.321, 12.135], [2.083, 10.179, 15.021], [2.936, 9.624, 8.597], [5.341, 8.984, 8.335], [10.031, 4.957, 6.275], [8.431, 3.904, 17.819], [1.696, 6.51, 6.423], [0.603, 2.125, 11.226], [3.897, 8.27, 10.752], [2.386, 5.565, 10.589], [3.284, 7.019, 8.459], [5.412, 4.876, 8.33], [3.165, 9.374, 14.088], [0.697, 1.5, 9.756], [2.925, 7.504, 16.57], [1.871, 3.975, 7.014], [4.682, 6.065, 11.952], [6.883, 3.196, 6.05], [2.955, 4.47, 14.499], [3.349, 5.062, 11.776], [3.531, 8.483, 6.323], [2.44, 5.235, 13.15], [0.426, 2.668, 5.29], [4.424, 8.043, 16.396], [5.512, 3.273, 8.445], [0.095, 1.511, 8.277], [10.331, 6.241, 11.271], [5.875, 8.073, 12.712], [4.515, 8.879, 14.978], [0.958, 9.341, 17.712], [6.562, 4.777, 5.92], [5.902, 1.157, 11.946], [8.092, 10.151, 13.011], [8.499, 10.22, 9.302], [9.449, 0.382, 8.179], [4.343, 6.039, 6.244], [8.344, 2.953, 5.442], [6.724, 1.958, 10.791], [5.512, 2.613, 9.874], [3.835, 10.162, 12.894], [0.892, 5.282, 7.115], [4.426, 1.811, 6.202], [4.299, 2.592, 7.626], [5.72, 2.302, 5.354], [7.984, 1.875, 23.075], [4.511, 8.353, 19.464], [2.731, 0.732, 23.494], [1.113, 3.02, 19.453], [4.484, 1.882, 23.074], [6.224, 9.61, 19.759], [5.137, 2.856, 15.701], [2.728, 5.985, 23.502], [0.981, 3.135, 21.496], [9.731, 8.425, 23.444], [2.791, 2.839, 14.508], [9.819, 3.361, 14.059], [4.441, 2.866, 19.231], [6.236, 0.731, 23.498], [7.834, 6.446, 18.081], [2.31, 5.062, 15.824], [4.899, 9.094, 17.569], [9.706, 5.518, 18.299], [0.895, 4.213, 17.892], [0.979, 5.66, 21.688], [4.479, 7.135, 23.072], [8.963, 3.416, 15.834], [9.732, 9.793, 21.966], [6.235, 0.312, 18.005], [8.059, 2.736, 19.372], [4.926, 1.678, 17.35], [7.95, 8.054, 19.423], [7.013, 3.238, 15.572], [9.729, 5.983, 23.505], [0.981, 1.878, 23.075], [6.233, 9.796, 21.969], [6.13, 1.742, 19.561], [6.231, 5.987, 23.502], [10.352, 2.001, 16.291], [2.707, 1.901, 19.126], [2.76, 4.415, 19.766], [7.984, 0.41, 21.677], [6.231, 3.174, 23.449], [9.732, 3.17, 23.458], [2.73, 9.799, 21.966], [2.728, 8.426, 23.438], [0.98, 8.386, 21.485], [7.982, 7.132, 23.074], [0.98, 0.413, 21.68], [9.731, 4.542, 21.983], [7.991, 3.133, 21.496], [6.228, 8.428, 23.444], [4.5, 4.234, 17.604], [4.482, 8.387, 21.486], [6.891, 10.115, 15.653], [2.567, 5.506, 17.727], [2.703, 9.104, 19.857], [9.847, 1.409, 12.072], [5.949, 5.732, 18.309], [0.994, 6.718, 18.08], [7.986, 8.382, 21.488], [4.48, 5.66, 21.689], [9.613, 9.5, 15.744], [4.485, 0.413, 21.682], [6.231, 4.548, 21.98], [2.733, 3.173, 23.45], [9.679, 7.027, 19.679], [9.715, 4.323, 19.936], [6.252, 4.3, 19.706], [0.98, 7.134, 23.072], [9.956, 1.856, 19.335], [0.811, 8.344, 19.372], [9.73, 0.726, 23.496], [7.88, 1.338, 17.84], [7.983, 5.659, 21.688], [2.728, 4.546, 21.978], [4.483, 3.135, 21.492], [9.377, 5.484, 16.052], [4.625, 4.643, 14.57], [0.798, 7.798, 12.49], [5.472, 6.781, 16.276], [6.175, 7.102, 19.757], [5.915, 6.385, 14.111], [7.935, 9.152, 17.668], [9.68, 9.532, 19.787], [9.874, 0.342, 17.669], [1.068, 8.376, 15.824], [10.717, 9.688, 12.846], [3.943, 1.813, 12.624], [5.116, 1.474, 14.408], [9.11, 4.225, 12.296], [7.83, 7.614, 15.27], [10.259, 7.141, 14.229], [6.109, 10.225, 13.557], [0.761, 1.444, 14.234], [4.064, 6.583, 18.687], [0.224, 3.666, 11.132]]}, "run_times": ["melt and quench of 2 cells with the learned potential PET-MAD, 64 runs (164 atoms): 4,223 to 5,994 s each on 4 vCPUs (AMD EPYC).", "r²SCAN relaxation in VASP, 128 runs (164 atoms): 2,207 to 19,687 s each on 16 vCPUs (AMD EPYC, Intel Xeon).", "HSE06 single point in VASP, 4 runs (164 atoms): 1,446 to 2,193 s each on 16 vCPUs (AMD EPYC)."]}